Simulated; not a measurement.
{"conductor": "RuAl (CsCl type)", "space_group": "Pm-3m (221)", "shape": "a free-standing (110) film", "atoms_in_the_bare_cut's_repeat": "Al9Ru9", "nominal_thickness_nm_at_r²SCAN's_lattice": 1.9, "series": ["The (110) films of RuAl (CsCl type)", "Conductors' bare films of about 1.8 nm in thickness"], "about": "The ballistic conductance counts the channels that are open along the current, with the atoms at rest. It's the most that this perfect periodic structure could pass, with ideal contacts, and isn't a resistivity: a real line conducts far less once it's longer than a mean free path, and roughness can scatter its surface's states most.", "method": "Plane-wave PAW DFT in VASP, in r²SCAN, PBEsol, RPBE and PBEsol+SOC, at 450 eV, with the datasets Al and Ru_pv, about 15 Å of vacuum and no dipole correction. The structure is r²SCAN's, and in PBEsol and RPBE it's scaled evenly to that method's own bulk volume, without being relaxed again. PBEsol+SOC adds spin–orbit coupling to PBEsol's converged potential, without further self-consistency. The self-consistent run, which gives the work function, has a Gaussian smearing of 0.06 eV, and k-points that span 60 Å or more. In its fixed potential we took the bands and their slopes at 176 k-points in r²SCAN. Our own script then continued each level linearly across its cell of that mesh, found the chemical potential at 300 K, and averaged the number of open channels over the electrons' energies. The bulk's values are calculated likewise, along the same direction. The nominal thickness is that of a layer that holds the conductor's atoms at the bulk's mean volume for an atom. The excess energy is at 0 K, over as much of the bulk crystal as its atoms make. 1 fΩ m² is 10⁻¹⁵ Ω m², and one quantum is 77.5 µS.", "structure_found_by": "It's a flat cut through the crystal. It keeps r²SCAN's bulk lattice along its plane, in the shortest repeat. PBEsol relaxed all its atoms, both as cut and from a shaken start with no symmetry. The shaken one ended no lower, to within 7 meV, so r²SCAN then relaxed the other. Longer repeats and other packings weren't searched, so it needn't be the lowest form, and a real film might reconstruct or break up. r²SCAN's relaxation has 0.1 eV of smearing, and k-points that span 40 Å or more. With those it also tried a start with parallel moments and one with mixed signs. The cell is 0.008 eV lower with moments, so it was relaxed again with them, and the other methods start from those. Each method's final run also started from larger moments, whose state is taken, with no further relaxation, if it's over 3 meV lower. Another magnetic order may be lower still.", "tests": "Our sums gave free electrons' exact conductance within 1% in one, two and three dimensions, but they can miscount at a node or a small gap, usually upwards, unless the mesh there is very fine. Several metals' bulk conductances are within about 1% of those that a second code, our DFT code, gave by another method, and CoSi's and CuAl2's within 3%. A finer mesh moved most tested bulks' by at most about 1%. In seven films, of Cu, Ru, Mo, NiAl, MoP, CoSi and NbAs, a cutoff of 600 eV, 5 Å more vacuum, denser k-points or a finer mesh for the bands moved r²SCAN's conductance by at most 1.1%, its excess energy by 0.4% and its work function by 0.03 eV (0.7%). ", "lab_check": "The conductance hasn't been checked against measurements. The work functions missed our check, on 24 clean faces of ten elements, in films of 1.5 nm or more, against Derry, Kern and Worth's recommended values (as arXiv:1902.07811 quotes them). On average r²SCAN's were 0.28 eV (5.9%) off, PBEsol's 0.20 eV (4.2%) and RPBE's 0.41 eV (8.7%), mostly too low, where our mark was 5%. Their changes between faces were 38 to 43% off, against a mark of 35%, though about 89% had the right sign.", "doubts": ["Some of these results are doubtful; see the notes after them."], "results": {"r²SCAN": {"ballistic_conductance_along": {"[001]": {"in_quanta_of_2e2_over_h_per_nm_of_width": 28.8, "per_area_of_the_cross_section_per_fOhm_m2": 1.18, "the_bulk's_per_fOhm_m2": 1.27, "over_the_bulk's": 0.928, "quanta_with_the_chemical_potential_shifted_by_eV": {"-0.2": 30.1, "-0.1": 29.6, "+0.1": 27.3, "+0.2": 23.7}, "percent_in_the_up_spin": 50, "conductivity_over_the_bulk's_if_all_states_had_one_lifetime": 0.753}, "[1-10]": {"in_quanta_of_2e2_over_h_per_nm_of_width": 22.7, "per_area_of_the_cross_section_per_fOhm_m2": 0.927, "the_bulk's_per_fOhm_m2": 1.36, "over_the_bulk's": 0.681, "quanta_with_the_chemical_potential_shifted_by_eV": {"-0.2": 24.8, "-0.1": 23.8, "+0.1": 20.9, "+0.2": 17.7}, "percent_in_the_up_spin": 46, "conductivity_over_the_bulk's_if_all_states_had_one_lifetime": 0.551}}, "density_of_states_at_the_chemical_potential_per_eV_and_atom_of_the_conductor": 0.796, "the_bulk's_density_of_states": 0.773, "work_function_eV": 4.78, "excess_energy_eV_per_atom": 0.214, "excess_energy_per_nominal_surface_J_m2": 2.45, "moments_in_the_atoms'_spheres_muB": {"least": -0.02, "most": 0.34, "sum": 0.74}}, "PBEsol": {"lengths_scaled_by": 0.9978, "ballistic_conductance_along": {"[001]": {"in_quanta_of_2e2_over_h_per_nm_of_width": 30.0, "per_area_of_the_cross_section_per_fOhm_m2": 1.23, "the_bulk's_per_fOhm_m2": 1.28, "over_the_bulk's": 0.958, "quanta_with_the_chemical_potential_shifted_by_eV": {"-0.2": 29.6, "-0.1": 29.6, "+0.1": 28.5, "+0.2": 24.5}, "conductivity_over_the_bulk's_if_all_states_had_one_lifetime": 0.762}, "[1-10]": {"in_quanta_of_2e2_over_h_per_nm_of_width": 22.9, "per_area_of_the_cross_section_per_fOhm_m2": 0.937, "the_bulk's_per_fOhm_m2": 1.37, "over_the_bulk's": 0.684, "quanta_with_the_chemical_potential_shifted_by_eV": {"-0.2": 24.8, "-0.1": 23.8, "+0.1": 20.6, "+0.2": 17.4}, "conductivity_over_the_bulk's_if_all_states_had_one_lifetime": 0.538}}, "density_of_states_at_the_chemical_potential_per_eV_and_atom_of_the_conductor": 0.882, "the_bulk's_density_of_states": 0.794, "work_function_eV": 4.82, "excess_energy_eV_per_atom": 0.221, "excess_energy_per_nominal_surface_J_m2": 2.55, "moments_in_the_atoms'_spheres_muB": "none"}, "RPBE": {"lengths_scaled_by": 1.0125, "ballistic_conductance_along": {"[001]": {"in_quanta_of_2e2_over_h_per_nm_of_width": 29.2, "per_area_of_the_cross_section_per_fOhm_m2": 1.18, "the_bulk's_per_fOhm_m2": 1.24, "over_the_bulk's": 0.948, "quanta_with_the_chemical_potential_shifted_by_eV": {"-0.2": 29.4, "-0.1": 29.3, "+0.1": 27.2, "+0.2": 23.2}, "conductivity_over_the_bulk's_if_all_states_had_one_lifetime": 0.744}, "[1-10]": {"in_quanta_of_2e2_over_h_per_nm_of_width": 22.8, "per_area_of_the_cross_section_per_fOhm_m2": 0.92, "the_bulk's_per_fOhm_m2": 1.33, "over_the_bulk's": 0.693, "quanta_with_the_chemical_potential_shifted_by_eV": {"-0.2": 24.5, "-0.1": 23.5, "+0.1": 20.0, "+0.2": 17.0}, "conductivity_over_the_bulk's_if_all_states_had_one_lifetime": 0.551}}, "density_of_states_at_the_chemical_potential_per_eV_and_atom_of_the_conductor": 0.951, "the_bulk's_density_of_states": 0.855, "work_function_eV": 4.59, "excess_energy_eV_per_atom": 0.186, "excess_energy_per_nominal_surface_J_m2": 2.08, "moments_in_the_atoms'_spheres_muB": "none"}, "PBEsol+SOC": {"lengths_scaled_by": 0.9978, "ballistic_conductance_along": {"[001]": {"in_quanta_of_2e2_over_h_per_nm_of_width": 29.1, "per_area_of_the_cross_section_per_fOhm_m2": 1.19, "the_bulk's_per_fOhm_m2": 1.26, "over_the_bulk's": 0.943, "quanta_with_the_chemical_potential_shifted_by_eV": {"-0.2": 27.9, "-0.1": 28.4, "+0.1": 27.5, "+0.2": 23.8}, "conductivity_over_the_bulk's_if_all_states_had_one_lifetime": 0.719}, "[1-10]": {"in_quanta_of_2e2_over_h_per_nm_of_width": 20.9, "per_area_of_the_cross_section_per_fOhm_m2": 0.855, "the_bulk's_per_fOhm_m2": 1.34, "over_the_bulk's": 0.64, "quanta_with_the_chemical_potential_shifted_by_eV": {"-0.2": 22.5, "-0.1": 21.5, "+0.1": 19.2, "+0.2": 16.7}, "conductivity_over_the_bulk's_if_all_states_had_one_lifetime": 0.496}}, "density_of_states_at_the_chemical_potential_per_eV_and_atom_of_the_conductor": 0.868, "the_bulk's_density_of_states": 0.787}}, "agreement_on_the_conductance_per_area": {"[001]": {"range_across_methods_as_percent_of_their_mean": 4, "it_is": "below the bulk's in every method"}, "[1-10]": {"range_across_methods_as_percent_of_their_mean": 9, "it_is": "below the bulk's in every method"}}, "inside_the_film": {"about": "In r²SCAN. The shares of the conductance along [001] weigh each state by its projections on the atoms' spheres, which favour d orbitals.", "layers": 9, "spacings_of_the_top_layers_in_the_bulk_and_here_A": [[2.109, 2.092], [2.109, 2.1], [2.109, 2.109]], "percent_of_the_conductance_by_layer_from_the_top": [["AlRu", 12.1], ["AlRu", 10.6], ["AlRu", 10.3], ["AlRu", 11.4], ["AlRu", 11.4], ["AlRu", 11.4], ["AlRu", 10.3], ["AlRu", 10.6], ["AlRu", 12.1]]}, "structure_in_r²SCAN": {"repeat_A": [[2.983, 0.0, 0.0], [0.0, 4.2186, 0.0]], "currents'_directions": {"[001]": [1.0, 0.0, 0.0], "[1-10]": [0.0, 1.0, 0.0]}, "atoms_A": [["Al", 1.492, 2.109, 7.555], ["Ru", 0.0, 0.0, 7.524], ["Al", 1.492, 0.0, 9.626], ["Ru", 0.0, 2.109, 9.637], ["Al", 1.492, 2.109, 11.734], ["Ru", 0.0, 0.0, 11.73], ["Al", 1.492, 0.0, 13.84], ["Ru", 0.0, 2.109, 13.843], ["Al", 1.492, 2.109, 15.95], ["Ru", 0.0, 0.0, 15.95], ["Al", 1.492, 0.0, 18.06], ["Ru", 0.0, 2.109, 18.057], ["Al", 1.492, 2.109, 20.166], ["Ru", 0.0, 0.0, 20.17], ["Al", 1.492, 0.0, 22.274], ["Ru", 0.0, 2.109, 22.263], ["Al", 1.492, 2.109, 24.345], ["Ru", 0.0, 0.0, 24.376]], "their_moments_muB": [-0.01, 0.35, -0.01, 0.1, 0.0, -0.01, 0.0, -0.01, 0.0, 0.01, 0.0, -0.01, 0.0, -0.01, -0.01, 0.1, -0.01, 0.35]}, "notes_on_the_results": {"doubts": ["It has moments in r²SCAN, unlike the bulk in these runs. r²SCAN tends to overestimate a metal's moments, so they may be too large or spurious.", "The methods differ by over half on the largest moment, which is part of their spread."]}, "run_times": ["r²SCAN relaxation of a bulk crystal, in VASP (2 atoms): 20 s on 16 vCPUs (AMD EPYC).", "r²SCAN bands of a bulk crystal, in VASP (2 atoms): 431 s on 16 vCPUs (Intel Xeon).", "PBEsol relaxation of a bulk crystal, in VASP, 2 runs (2 atoms): 6 to 12 s each on 16 vCPUs (AMD EPYC, Intel Xeon).", "PBEsol bands of a bulk crystal, in VASP (2 atoms): 132 s on 16 vCPUs (Intel Xeon).", "RPBE relaxation of a bulk crystal, in VASP, 2 runs (2 atoms): 7 to 16 s each on 16 vCPUs (AMD EPYC).", "RPBE bands of a bulk crystal, in VASP (2 atoms): 176 s on 16 vCPUs (Intel Xeon).", "PBEsol bands with spin–orbit coupling of a bulk crystal, in VASP (2 atoms): 924 s on 16 vCPUs (AMD EPYC).", "PBEsol relaxation of a film, in VASP, 2 runs (18 atoms): 443 to 1,061 s each on 16 vCPUs (Intel Xeon).", "r²SCAN relaxation of a film, in VASP, 2 runs (18 atoms): 926 to 2,191 s each on 16 vCPUs (AMD EPYC).", "r²SCAN single point of a film, in VASP, 3 runs (18 atoms): 1,362 to 4,966 s each on 16 vCPUs (AMD EPYC, Intel Xeon).", "r²SCAN bands of a film, in VASP (18 atoms): 9,572 s on 16 vCPUs (Intel Xeon).", "r²SCAN single point of a bulk crystal, in VASP (2 atoms): 220 s on 16 vCPUs (AMD EPYC).", "PBEsol bands of a film, in VASP (18 atoms): 2,502 s on 16 vCPUs (Intel Xeon).", "PBEsol single point of a film, in VASP (18 atoms): 1,541 s on 16 vCPUs (AMD EPYC).", "PBEsol single point of a bulk crystal, in VASP (2 atoms): 42 s on 16 vCPUs (AMD EPYC).", "RPBE bands of a film, in VASP (18 atoms): 3,038 s on 16 vCPUs (Intel Xeon).", "RPBE single point of a film, in VASP (18 atoms): 1,559 s on 16 vCPUs (AMD EPYC).", "RPBE single point of a bulk crystal, in VASP (2 atoms): 80 s on 16 vCPUs (AMD EPYC).", "PBEsol bands with spin–orbit coupling of a film, in VASP (18 atoms): 4,102 s on 16 vCPUs (Intel Xeon)."]}